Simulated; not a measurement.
{"material": "amorphous Ta₀.₉Hf₀.₁O₂.₄₅ on monolayer MoS₂", "family": "amorphous insulators on monolayer channels", "design": {"channel": "MoS2", "host": "Ta", "guest": "Hf", "share": 0.1, "nitrogen": 0}, "what": "one periodic stack of amorphous Ta₀.₉Hf₀.₁O₂.₄₅ and monolayer MoS₂, with two interfaces", "formula": "Hf3Mo12Ta28H8O80S24", "method": "A stack is periodic, with one perfect trigonal prismatic sheet of 12 formula units between the two faces of a film of the insulator. The film was melted and quenched alone by the learned potential PET-MAD, with every mass set to 25 u, and four hydrogens on each face, which extra anions balance (two H₂O in an oxide). Restraints kept it within 21 Å, the anions apart, and each hydrogen on an anion near its face. That potential, with D3's dispersion, laid the sheet on the film and set the stack's height. Then r²SCAN+rVV10 relaxed its atoms for up to about eight steps at Γ, and r²SCAN at one other k-point lined up the sheet and the film's middle by the potentials at their atoms. The insulator's edges are medians over 6 cells of the glass alone, which PET-MAD quenched and r²SCAN relaxed. They are from PBE0 with 1/ε∞ of exact exchange, in one snapshot of PET-MAD's zero-point and 300 K vibrations. The sheet is cut from the 2H crystal, as r²SCAN+rVV10 relaxes that. Its edges are the free sheet's in HSE06, each moved as spin–orbit coupling moves r²SCAN's. The code is our DFT code, but for the crystal, the spin–orbit shifts and the glass's ε∞, which are VASP's.", "check_against_measurements": {"summary": "This method failed its check, against 20 barriers for holes by photoemission on MoS₂ and WS₂ of one or more layers. A change of insulator was 1.31 eV off (root mean square), where 0.5 was allowed and predicting no change gives 1.28. The values were 1.0 eV off, and the worst, one each of TiO₂ and ZnO, 2.5 eV. Three changes of channel on silica were 0.95 eV off, against 0.57. Six conduction edges by internal photoemission were from 0.4 eV too low to 1.4 eV too high. These figures are from before hydrogen was tethered to the anions in the melt. The channel's gap, which the barrier for electrons subtracts, is unchecked, as are the density, the permittivity and the bonds.", "properties": {}}, "caveats": ["The barriers rest on the dipoles of the film's faces, which the potential and the assumed amount of hydrogen set, and the standard errors leave that out. The potential feels no long-range field, and nothing keeps a film unpolarised. So a stack's barriers are for the film's middle, between faces whose own can differ by 2 eV. An insulator that is grown on a sheet may meet it quite differently, and its screening of the sheet's gap isn't included.", "A stack has a gap if r²SCAN gives it over 0.3 eV at its one k-point. The others are averaged in, and the mean is unsound if they are the majority.", "By our own rule, a cell is partly crystallised if its cations' strongest Bragg peak is over half a perfect crystal's. Glassy ones have 0.15 to 0.4 of it, and some lie between.", "The hybrid's gaps of these glasses can miss those of real films by about 2 eV either way. Silica's is 9.9 eV against a measured 8.9 (Afanas'ev and Stesmans, 2000).", "The quick quench leaves defects in some films, such as molecules of water, or silicon with under four anions."], "this_stack": {"electron_barrier_ev": 0.932, "hole_barrier_ev": 2.606, "r2scan_gap_at_one_k_point_ev": 2.132}, "mean_of_all_stacks": {"electron_barrier_ev": 1.193, "hole_barrier_ev": 2.344, "percent_with_a_gap": 100.0}, "partly_crystallised": false, "strongest_bragg_peak_of_the_cations": 0.289, "closest_pair_across_without_hydrogen": {"atoms": "S–O", "angstrom": 2.99}, "hydrogens_on_no_anion": 0, "oxygens_with_two_or_more_hydrogens": 0, "quench_ps": 13.8, "structure_from_learned_potential": {"lattice_angstrom": [[11.0, 0.0, 0.0], [-5.5, 9.526, 0.0], [0.0, 0.0, 26.137]], "sites_fractional": [["Mo", 0.1471, 0.6616, 0.0567], ["S", 0.8139, 0.3291, 0.9969], ["S", 0.8141, 0.3281, 0.1159], ["Mo", 0.3151, 0.9961, 0.0566], ["S", 0.9788, 0.6594, 0.998], ["S", 0.981, 0.662, 0.1164], ["Mo", 0.1488, 0.1628, 0.0559], ["S", 0.8153, 0.8286, 0.9966], ["S", 0.8142, 0.8292, 0.1155], ["Mo", 0.3147, 0.4949, 0.0556], ["S", 0.9816, 0.1621, 0.9964], ["S", 0.9815, 0.1614, 0.1147], ["Mo", 0.482, 0.8295, 0.056], ["S", 0.1476, 0.4962, 0.9965], ["S", 0.1487, 0.4953, 0.1155], ["Mo", 0.481, 0.3285, 0.0563], ["S", 0.1484, 0.9956, 0.9971], ["S", 0.1484, 0.9965, 0.1158], ["Mo", 0.6477, 0.6616, 0.056], ["S", 0.3152, 0.3284, 0.9963], ["S", 0.3146, 0.3295, 0.1154], ["Mo", 0.8144, 0.9954, 0.0558], ["S", 0.4817, 0.6627, 0.9963], ["S", 0.4804, 0.6623, 0.1151], ["Mo", 0.6482, 0.1622, 0.0563], ["S", 0.3137, 0.8287, 0.9977], ["S", 0.3151, 0.8291, 0.116], ["Mo", 0.8133, 0.4942, 0.0571], ["S", 0.4816, 0.162, 0.997], ["S", 0.482, 0.1629, 0.116], ["Mo", 0.9811, 0.8283, 0.0566], ["S", 0.6481, 0.4946, 0.9969], ["S", 0.647, 0.4954, 0.116], ["Mo", 0.9807, 0.3284, 0.0559], ["S", 0.6483, 0.9962, 0.9965], ["S", 0.6486, 0.9958, 0.1155], ["O", 0.5556, 0.1008, 0.5836], ["Ta", 0.3217, 0.8379, 0.7204], ["Ta", 0.7216, 0.2691, 0.5821], ["Ta", 0.0337, 0.3639, 0.6197], ["O", 0.3092, 0.9025, 0.7858], ["Ta", 0.5849, 0.5932, 0.2959], ["O", 0.7591, 0.6023, 0.2803], ["O", 0.0124, 0.9586, 0.6668], ["O", 0.3579, 0.8837, 0.6494], ["Ta", 0.1236, 0.0347, 0.3979], ["O", 0.2156, 0.0352, 0.3385], ["O", 0.7772, 0.1167, 0.7883], ["O", 0.3714, 0.3643, 0.7065], ["Ta", 0.6819, 0.9361, 0.773], ["O", 0.5213, 0.9001, 0.733], ["O", 0.627, 0.4279, 0.717], ["O", 0.5463, 0.5582, 0.4264], ["O", 0.2647, 0.113, 0.5742], ["O", 0.5639, 0.9844, 0.4696], ["Ta", 0.9697, 0.4112, 0.2725], ["Ta", 0.3469, 0.9981, 0.596], ["O", 0.5944, 0.6367, 0.5751], ["Hf", 0.0401, 0.6539, 0.3987], ["O", 0.2881, 0.0365, 0.8669], ["O", 0.5302, 0.3101, 0.457], ["O", 0.2028, 0.7347, 0.452], ["O", 0.9518, 0.5273, 0.332], ["Ta", 0.4943, 0.3353, 0.6577], ["O", 0.9428, 0.4889, 0.4463], ["O", 0.9759, 0.3122, 0.2163], ["Ta", 0.0703, 0.4746, 0.799], ["Ta", 0.3621, 0.9804, 0.3333], ["O", 0.3424, 0.9122, 0.5321], ["O", 0.297, 0.372, 0.3861], ["O", 0.4598, 0.8797, 0.3195], ["O", 0.955, 0.3283, 0.8426], ["O", 0.128, 0.815, 0.7079], ["Ta", 0.2639, 0.8433, 0.8565], ["Ta", 0.7752, 0.7428, 0.5477], ["O", 0.7756, 0.3552, 0.2692], ["O", 0.8288, 0.2374, 0.6306], ["O", 0.8867, 0.1448, 0.5133], ["O", 0.0294, 0.8415, 0.412], ["Ta", 0.9872, 0.8803, 0.7353], ["O", 0.5469, 0.4254, 0.3273], ["O", 0.4106, 0.1457, 0.6562], ["O", 0.0297, 0.1313, 0.3824], ["O", 0.6684, 0.4986, 0.8083], ["O", 0.9243, 0.7298, 0.7876], ["O", 0.3905, 0.681, 0.5269], ["O", 0.6755, 0.2981, 0.371], ["Ta", 0.9148, 0.3317, 0.4837], ["O", 0.4656, 0.5742, 0.7602], ["Ta", 0.4833, 0.4138, 0.7792], ["O", 0.0295, 0.5346, 0.639], ["O", 0.1859, 0.4138, 0.775], ["O", 0.1053, 0.157, 0.8614], ["O", 0.0496, 0.1888, 0.606], ["O", 0.9307, 0.39, 0.5536], ["O", 0.3715, 0.3557, 0.839], ["O", 0.2505, 0.6475, 0.7294], ["O", 0.816, 0.6009, 0.3854], ["Ta", 0.7489, 0.9996, 0.4754], ["O", 0.4401, 0.7496, 0.417], ["Ta", 0.1176, 0.3408, 0.3844], ["Ta", 0.2534, 0.1516, 0.8259], ["O", 0.3697, 0.4219, 0.5095], ["Ta", 0.3758, 0.8044, 0.4833], ["O", 0.9251, 0.4777, 0.7577], ["Ta", 0.7288, 0.6989, 0.4126], ["O", 0.7955, 0.1854, 0.4308], ["O", 0.8187, 0.8913, 0.7465], ["O", 0.0177, 0.3173, 0.3208], ["O", 0.9464, 0.928, 0.5533], ["O", 0.131, 0.3804, 0.6803], ["O", 0.6613, 0.3779, 0.6159], ["Ta", 0.0801, 0.0396, 0.6006], ["O", 0.6138, 0.8448, 0.8348], ["Ta", 0.8076, 0.556, 0.7555], ["O", 0.431, 0.0448, 0.3971], ["O", 0.2525, 0.1579, 0.4448], ["O", 0.4102, 0.6008, 0.3143], ["O", 0.1416, 0.8709, 0.6043], ["O", 0.1084, 0.7848, 0.9033], ["Ta", 0.3116, 0.5084, 0.7101], ["Hf", 0.6083, 0.1876, 0.435], ["O", 0.0837, 0.3459, 0.4537], ["O", 0.1671, 0.6385, 0.8355], ["Hf", 0.0052, 0.6968, 0.641], ["O", 0.2131, 0.7803, 0.3453], ["Ta", 0.3534, 0.7012, 0.3545], ["O", 0.4146, 0.8592, 0.8861], ["O", 0.1724, 0.543, 0.3774], ["O", 0.1145, 0.5902, 0.2494], ["O", 0.4459, 0.1037, 0.2775], ["O", 0.7109, 0.2702, 0.5059], ["O", 0.4097, 0.3831, 0.6066], ["O", 0.8611, 0.6676, 0.5888], ["O", 0.8579, 0.6731, 0.6955], ["O", 0.7804, 0.6773, 0.4837], ["Ta", 0.7439, 0.4512, 0.326], ["O", 0.5451, 0.5984, 0.2251], ["Ta", 0.4031, 0.3676, 0.4481], ["O", 0.3893, 0.5929, 0.6467], ["O", 0.6817, 0.7385, 0.3458], ["O", 0.1178, 0.0287, 0.7737], ["O", 0.7954, 0.8963, 0.4293], ["O", 0.6954, 0.8667, 0.5259], ["O", 0.1914, 0.4536, 0.5754], ["Ta", 0.3901, 0.5338, 0.5741], ["O", 0.3986, 0.212, 0.7736], ["H", 0.9798, 0.2588, 0.1877], ["H", 0.5303, 0.1288, 0.2585], ["H", 0.6046, 0.5937, 0.199], ["H", 0.1269, 0.6698, 0.2692], ["H", 0.5462, 0.8494, 0.859], ["H", 0.0645, 0.2168, 0.8602], ["H", 0.0755, 0.8482, 0.9121], ["H", 0.8787, 0.2392, 0.825]]}, "structure_after_r2scan": {"lattice_angstrom": [[11.0, 0.0, 0.0], [-5.5, 9.526, 0.0], [0.0, 0.0, 26.137]], "sites_fractional": [["Mo", 0.1025, 0.642, 0.0536], ["S", 0.7692, 0.3091, 0.9934], ["S", 0.7699, 0.3085, 0.113], ["Mo", 0.2694, 0.9754, 0.0536], ["S", 0.9351, 0.6411, 0.9941], ["S", 0.9359, 0.642, 0.1135], ["Mo", 0.1036, 0.1422, 0.053], ["S", 0.7696, 0.8086, 0.9934], ["S", 0.7692, 0.8086, 0.1129], ["Mo", 0.2697, 0.4757, 0.0526], ["S", 0.9362, 0.142, 0.9932], ["S", 0.9362, 0.1419, 0.112], ["Mo", 0.4363, 0.8087, 0.0534], ["S", 0.1029, 0.4765, 0.9929], ["S", 0.1038, 0.4758, 0.1124], ["Mo", 0.4361, 0.3085, 0.0532], ["S", 0.1029, 0.9751, 0.9935], ["S", 0.1029, 0.9758, 0.1132], ["Mo", 0.6024, 0.6418, 0.0531], ["S", 0.27, 0.3085, 0.993], ["S", 0.2696, 0.3093, 0.1127], ["Mo", 0.7688, 0.975, 0.0531], ["S", 0.4366, 0.6431, 0.9929], ["S", 0.4354, 0.6412, 0.1128], ["Mo", 0.6031, 0.142, 0.0532], ["S", 0.2692, 0.8084, 0.9947], ["S", 0.2695, 0.8086, 0.1135], ["Mo", 0.7691, 0.4751, 0.0536], ["S", 0.4361, 0.1414, 0.9935], ["S", 0.4367, 0.1423, 0.1131], ["Mo", 0.9362, 0.8088, 0.0535], ["S", 0.6029, 0.4751, 0.9935], ["S", 0.6022, 0.4752, 0.1131], ["Mo", 0.9365, 0.3095, 0.0528], ["S", 0.6025, 0.9751, 0.9934], ["S", 0.6029, 0.9754, 0.1131], ["O", 0.5706, 0.1082, 0.585], ["Ta", 0.339, 0.8481, 0.722], ["Ta", 0.7364, 0.277, 0.5818], ["Ta", 0.0483, 0.3721, 0.6207], ["O", 0.3273, 0.9096, 0.7879], ["Ta", 0.6197, 0.6158, 0.2994], ["O", 0.7881, 0.6126, 0.2845], ["O", 0.0292, 0.9694, 0.6702], ["O", 0.3719, 0.8944, 0.6504], ["Ta", 0.1002, 0.0259, 0.4058], ["O", 0.203, 0.0207, 0.3507], ["O", 0.7838, 0.1166, 0.7928], ["O", 0.3876, 0.3764, 0.706], ["Ta", 0.6918, 0.9371, 0.7764], ["O", 0.5368, 0.9041, 0.7337], ["O", 0.6436, 0.4387, 0.7165], ["O", 0.5876, 0.558, 0.4288], ["O", 0.2792, 0.1226, 0.5756], ["O", 0.5812, 0.9873, 0.4693], ["Ta", 0.9838, 0.4126, 0.2693], ["Ta", 0.3625, 0.0088, 0.5966], ["O", 0.6093, 0.6507, 0.5793], ["Hf", 0.0523, 0.6466, 0.397], ["O", 0.3092, 0.0512, 0.8679], ["O", 0.524, 0.292, 0.4621], ["O", 0.221, 0.746, 0.4496], ["O", 0.9636, 0.5179, 0.3312], ["Ta", 0.5108, 0.3467, 0.6574], ["O", 0.9629, 0.4925, 0.4478], ["O", 0.978, 0.3045, 0.2142], ["Ta", 0.0853, 0.4812, 0.799], ["Ta", 0.3581, 0.9811, 0.3388], ["O", 0.3572, 0.923, 0.5323], ["O", 0.3236, 0.3862, 0.387], ["O", 0.4726, 0.8951, 0.3265], ["O", 0.9714, 0.3383, 0.8443], ["O", 0.1447, 0.8255, 0.7101], ["Ta", 0.2683, 0.851, 0.8578], ["Ta", 0.7904, 0.7517, 0.5514], ["O", 0.7856, 0.3495, 0.2696], ["O", 0.8431, 0.248, 0.6316], ["O", 0.9047, 0.1464, 0.5126], ["O", 0.0065, 0.8158, 0.4131], ["Ta", 0.0014, 0.8871, 0.7384], ["O", 0.5639, 0.4339, 0.323], ["O", 0.427, 0.157, 0.6569], ["O", 0.0425, 0.1438, 0.3773], ["O", 0.685, 0.5062, 0.8086], ["O", 0.9435, 0.734, 0.7897], ["O", 0.4011, 0.6915, 0.5287], ["O", 0.6767, 0.2929, 0.3718], ["Ta", 0.9307, 0.332, 0.4835], ["O", 0.4843, 0.587, 0.7598], ["Ta", 0.5003, 0.4256, 0.7795], ["O", 0.0467, 0.5456, 0.6379], ["O", 0.2051, 0.4228, 0.7757], ["O", 0.1246, 0.173, 0.8627], ["O", 0.0622, 0.1966, 0.6079], ["O", 0.9462, 0.3917, 0.5534], ["O", 0.3925, 0.3698, 0.8397], ["O", 0.2645, 0.6564, 0.7297], ["O", 0.8282, 0.5814, 0.3867], ["Ta", 0.7714, 0.0053, 0.4729], ["O", 0.4583, 0.7508, 0.4201], ["Ta", 0.1423, 0.3502, 0.3817], ["Ta", 0.2701, 0.1632, 0.8278], ["O", 0.3928, 0.4421, 0.5088], ["Ta", 0.3911, 0.8147, 0.4835], ["O", 0.9398, 0.4807, 0.7568], ["Ta", 0.7806, 0.7101, 0.4158], ["O", 0.8076, 0.1876, 0.4309], ["O", 0.8326, 0.8958, 0.7511], ["O", 0.0598, 0.3377, 0.315], ["O", 0.9582, 0.9379, 0.557], ["O", 0.1441, 0.3894, 0.6816], ["O", 0.6755, 0.3872, 0.614], ["Ta", 0.0949, 0.0486, 0.6037], ["O", 0.6155, 0.842, 0.837], ["Ta", 0.8244, 0.5617, 0.7562], ["O", 0.4318, 0.0423, 0.4027], ["O", 0.2378, 0.1544, 0.447], ["O", 0.4427, 0.6213, 0.3186], ["O", 0.1562, 0.8818, 0.6058], ["O", 0.1016, 0.7924, 0.8979], ["Ta", 0.3264, 0.5179, 0.7111], ["Hf", 0.6155, 0.1855, 0.4363], ["O", 0.0963, 0.3469, 0.4504], ["O", 0.1763, 0.6467, 0.8334], ["Hf", 0.0248, 0.7084, 0.6437], ["O", 0.2203, 0.7796, 0.3443], ["Ta", 0.373, 0.712, 0.3573], ["O", 0.4062, 0.8539, 0.8922], ["O", 0.1901, 0.5514, 0.3786], ["O", 0.1181, 0.5915, 0.2435], ["O", 0.43, 0.1022, 0.2818], ["O", 0.7273, 0.2741, 0.5057], ["O", 0.4253, 0.3939, 0.6064], ["O", 0.8772, 0.679, 0.5931], ["O", 0.8749, 0.6836, 0.6976], ["O", 0.8044, 0.6838, 0.489], ["Ta", 0.753, 0.4449, 0.3251], ["O", 0.5975, 0.6567, 0.2306], ["Ta", 0.4286, 0.3841, 0.4487], ["O", 0.4003, 0.6033, 0.6471], ["O", 0.7194, 0.7511, 0.3525], ["O", 0.1314, 0.0331, 0.7776], ["O", 0.8542, 0.9222, 0.4316], ["O", 0.7088, 0.868, 0.5219], ["O", 0.2056, 0.4568, 0.5757], ["Ta", 0.405, 0.546, 0.5749], ["O", 0.4087, 0.2229, 0.773], ["H", 0.9645, 0.2405, 0.1866], ["H", 0.5045, 0.1166, 0.2589], ["H", 0.6588, 0.6621, 0.2032], ["H", 0.1301, 0.6734, 0.2615], ["H", 0.5506, 0.844, 0.8626], ["H", 0.0798, 0.2291, 0.8643], ["H", 0.0119, 0.7724, 0.8846], ["H", 0.8935, 0.2479, 0.8287]]}, "definitions": "The barrier for holes is the channel's valence edge less the insulator's, and that for electrons is the insulator's conduction edge less the channel's. By our own rule, the glass's valence edge passes over one filled level for every 20 anions, which in oxides usually puts it 0.2 to 0.7 eV under the highest, and with nitrogen can put it further. Its conduction edge passes over up to as many empty levels that are spread over fewer than ten atoms.", "run_times": ["r²SCAN and HSE06 on the channel in our DFT code, 2 runs (3 to 12 atoms): 8 to 30 s each on 16 vCPUs (AMD EPYC, Intel Xeon).", "melt, quench and vibrations of the glass with PET-MAD, 6 runs (100 atoms): 1,590 to 1,985 s each on 4 vCPUs (AMD EPYC).", "r²SCAN relaxation of the glass in our DFT code, 6 runs (100 atoms): 165 to 435 s each on 16 vCPUs (AMD EPYC, Intel Xeon).", "levels of the glass in our DFT code, once with HSE06 and twice with dielectric-dependent PBE0, 6 runs (100 atoms): 236 to 501 s each on 16 vCPUs (AMD EPYC).", "melt and quench of the film with PET-MAD, 16 runs (119 atoms): 1,357 to 2,271 s each on 4 vCPUs (AMD EPYC, Intel Xeon).", "relaxation of the sheet on the film with PET-MAD and D3, 16 runs (155 atoms): 177 to 1,495 s each on 4 vCPUs (AMD EPYC, Intel Xeon).", "r²SCAN+rVV10 relaxation of the stack in our DFT code, 16 runs (155 atoms): 76 to 214 s each on 16 vCPUs (AMD EPYC, Intel Xeon)."]}